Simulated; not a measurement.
{"formula": "PtH2Cl6", "space_group": "C2/c", "property": "band gap", "method": {"name": "HSE06, without phonons or spin–orbit coupling, but for the values that name the coupling", "program": "dft", "known_error": "We have no test on such crystals, and in our tests on nine compounds of Pd, Pt or Ir without moments, none an oxide, fluoride or chloride, HSE06 missed the measured gap by 0.3 eV on average, either way."}, "notes": ["If this gap lies between the filled and the empty d levels of Pt, excitations within that shell can absorb light far below it.", "The change that spin–orbit coupling makes to the gap is from HSE06 made self-consistent with it.", "Coordinates of k are in the reciprocal axes of the conventional cell."], "caution": "The crystal's structure or ground state is in some doubt; see the notes after the results.", "values": {"band_gap_eV": 2.87, "gap_type": "indirect", "valence_top_at": "zone-boundary point k = (1, 0, 0)", "conduction_bottom_at": "Γ", "least_direct_gap_eV": 2.91, "least_direct_gap_at": "zone-boundary point k = (1, 0, 0)", "band_gap_with_spin_orbit_eV": 2.88, "gap_type_with_spin_orbit": "indirect, but nearly direct", "least_direct_gap_with_spin_orbit_eV": 2.91}, "structure": {"cell": {"a": 13.179, "b": 10.684, "c": 6.014, "beta": 112.8}, "sites": [["Pt", "4e", 0, 0.0809, 0.25], ["H", "8f", 0.1235, 0.4801, 0.8358], ["Cl", "8f", 0.1075, 0.0782, 1.0195], ["Cl", "8f", 0.1123, 0.2304, 0.4933], ["Cl", "8f", 0.1368, 0.4098, 1.0215]], "relaxed_in": "r²SCAN+rVV10", "starting_structure": "a calculated one from the Alexandria database"}, "ground_state": {"method": "r²SCAN+rVV10", "program": "dft", "energy_above_hull_meV_per_atom": 14, "band_gap_eV": 1.83, "band_gap_with_spin_orbit_eV": 1.81, "magnetic_order": "none"}, "notes_on_the_results": {"notes": ["The remaining notes are on the crystal's structure and ground state.", "The crystal's relaxation moved far from the starting structure."]}, "run_times": {"this_property": ["HSE06 single point with band energies (18 atoms, 30 k-points, bands at 5 k-points): 55 s on 16 vCPUs (Intel Xeon).", "HSE06 single point (18 atoms, 12 k-points): 18 s on 16 vCPUs (Intel Xeon).", "HSE06+SOC single point (18 atoms, 12 k-points): 46 s on 16 vCPUs (AMD EPYC).", "Together these used 32 vCPU-minutes."]}}